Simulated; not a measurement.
{"formula": "ZnIn2Te4", "space_group": "I-4", "property": "lattice thermal conductivity", "of": {"temperature_K": 300}, "method": {"name": "the phonons' Boltzmann equation with three-phonon, four-phonon and isotope scattering, and wave-like tunnelling between branches, on forces from r²SCAN+rVV10", "program": "The DFT code, phono3py 4.13 and FourPhonon 1.3, with our own scripts for the force constants", "known_error": "In our test of r²SCAN near 300 K on 44 crystals that are bonded in three dimensions, it lay typically 13% above single crystals' measured values and 50% above polycrystals', and one in ten was off by a factor of 2."}, "notes": ["The crystal is taken as perfectly ordered, and any mixing of its elements on one kind of site, as in a solid solution, would usually lower the conductivity, and greatly if their masses differ widely.", "The conductivity is a mean over directions, for the perfect lattice as it is at 0 K, whether or not that survives to this temperature.", "The force constants were fitted to the forces in 206 randomly displaced supercells, with Born charges found by perturbation theory with r²SCAN.", "The strongest bonds set the cubic forces' share, which says little of a loosely held atom.", "The carriers' medians are weighted by the heat that each mode carries, and that of the free path needn't be the product of the other two. These medians follow whichever modes still carry the heat, so more scattering can raise them.", "Branches are counted from the lowest at each wavevector.", "The phonons' mesh has 1,690 wavevectors, and a listed mode's share of the heat is that of all its equivalent wavevectors together. The modes nearest Γ also stand for the longer waves that the mesh misses, so their shares, and those of the lowest frequencies, depend on the mesh.", "Tunnelling between branches is in the conductivity, and is left out of the shares of the heat and of the medians.", "The grains' walls are taken to scatter every phonon. The values by axis within one grain have the bulk crystal's tunnelling.", "An element's sites are numbered in the order in which the structure lists them.", "Wavevectors q are in the reciprocal axes of the conventional cell.", "The values leave out spin–orbit coupling.", "The remaining notes are on the crystal's structure and ground state.", "The gap in r²SCAN+rVV10 is typically 20 to 30% too narrow, by our tests.", "With spin–orbit coupling a gap in r²SCAN+rVV10 is usually too narrow, so it needn't be nearer the real one than the gap without."], "values": {"conductivity_W_per_m_K": 3.5, "conductivity_by_axis_W_per_m_K": {"a": 3.6, "b": 3.6, "c": 3.4}, "isotopically_pure_conductivity_W_per_m_K": 3.6, "conductivity_in_100_nm_grains_W_per_m_K": 2.1, "conductivity_by_axis_within_one_100_nm_grain_W_per_m_K": {"a": 2.2, "b": 2.2, "c": 1.9}, "frequency_below_which_heat_is_carried_in_100_nm_grains_cm-1": {"50%": 34, "90%": 61}, "percent_of_heat_by_the_lowest_three_branches_in_100_nm_grains": 75, "lattice_thermal_diffusivity_mm2_per_s": 2.9, "isochoric_heat_capacity_MJ_per_m3_K": 1.2, "heat_carriers": {"median_free_path_nm": 67, "median_speed_km_per_s": 1.5, "median_lifetime_ps": 42, "percent_of_heat_capacity_that_carries_half_the_heat": 1.6}, "frequency_below_which_heat_is_carried_cm-1": {"50%": 29, "90%": 55}, "percent_of_heat_by_frequency_cm-1": {"0 to 10": 6, "10 to 20": 19, "20 to 30": 28, "30 to 40": 24, "40 to 50": 10, "50 to 60": 6, "60 to 70": 3, "over 70": 4}, "percent_of_heat_by_branch": {"1": 31, "2": 30, "3": 23, "4": 3, "5": 3, "6": 3, "7 to 21": 7}, "modes_that_carry_the_most_heat": [{"branch": 3, "at": "q = (1/13, 0, 1/5)", "equivalent_wavevectors": 8, "frequency_cm-1": 21, "speed_km_per_s": 3.0, "lifetime_ps": 70, "percent_of_heat": 2.5}, {"branch": 3, "at": "q = (1/13, 0, 0)", "equivalent_wavevectors": 4, "frequency_cm-1": 12, "speed_km_per_s": 2.8, "lifetime_ps": 160, "percent_of_heat": 2.5}, {"branch": 1, "at": "q = (1/13, 0, 0)", "equivalent_wavevectors": 4, "frequency_cm-1": 8, "speed_km_per_s": 1.9, "lifetime_ps": 240, "percent_of_heat": 1.8}, {"branch": 1, "at": "q = (1/13, 0, 1/5)", "equivalent_wavevectors": 8, "frequency_cm-1": 9, "speed_km_per_s": 1.5, "lifetime_ps": 190, "percent_of_heat": 1.7}, {"branch": 2, "at": "q = (1/13, 0, 0)", "equivalent_wavevectors": 4, "frequency_cm-1": 9, "speed_km_per_s": 2.0, "lifetime_ps": 200, "percent_of_heat": 1.7}, {"branch": 3, "at": "q = (1/13, 1/13, 1/5)", "equivalent_wavevectors": 8, "frequency_cm-1": 27, "speed_km_per_s": 3.1, "lifetime_ps": 48, "percent_of_heat": 1.6}, {"branch": 3, "at": "q = (1/13, 1/13, 0)", "equivalent_wavevectors": 4, "frequency_cm-1": 19, "speed_km_per_s": 3.1, "lifetime_ps": 86, "percent_of_heat": 1.4}, {"branch": 3, "at": "q = (0, 0, 1/5)", "equivalent_wavevectors": 2, "frequency_cm-1": 15, "speed_km_per_s": 2.8, "lifetime_ps": 130, "percent_of_heat": 1.4}], "heat_capacity_weighted_anharmonic_linewidth_percent_of_frequency": 1.0, "cubic_forces_at_classical_thermal_displacements_percent_of_harmonic": 20, "four_phonon_percent_of_heat_carrying_phonons_scattering": 10, "tunnelling_percent_of_conductivity": 1}, "measured": ["Measured: thermal conductivity 2.1 W/(m K) (300 K)."], "structure": {"cell": {"a": 6.157, "c": 12.335}, "sites": [["Zn", "2a", 0, 0, 0], ["In", "2b", 0, 0, 0.5], ["In", "2c", 0, 0.5, 0.25], ["Te", "8g", 0.2134, 0.2648, 0.8676]], "relaxed_in": "r²SCAN+rVV10", "starting_structure": "a calculated one from the Materials Project"}, "ground_state": {"method": "r²SCAN+rVV10", "program": "dft", "energy_above_hull_meV_per_atom": 0, "magnetic_order": "none"}, "notes_on_the_results": {"notes": ["The conductivity would be 12% higher without four-phonon scattering, and 1% lower in the relaxation-time approximation.", "Our own correction for the longest sound waves, which phono3py's mesh samples poorly, gives 8% of the conductivity.", "By the fitted force constants, the lowest optical mode at Γ is 51 cm⁻¹, moving the atoms mostly perpendicular to c, with 57% of its kinetic energy on Te and 36% on In (19% on In2 and 17% on In1); and the lowest mode of the waves that double the cell, at q = (1/2, 1/2, 0), is 27 cm⁻¹, with 58% of its kinetic energy on Te and 35% on In (23% on In2 and 12% on In1). Under 40 cm⁻¹ the fit can be off by tens of cm⁻¹, and can hide a weak instability.", "A separate calculation of its harmonic spectrum, by frozen waves, found no imaginary mode at its own wavevectors."]}, "run_times": {"this_property": ["Drawing of randomly displaced supercells: 1 s on 4 vCPUs (AMD EPYC).", "r²SCAN+rVV10 single point, 156 runs: from 7 s (28 atoms, 9 k-points) to 22 s (35 atoms, 16 k-points) on 16 vCPUs (AMD EPYC), summing to 33 min.", "r²SCAN+rVV10 single point, 54 runs (21 atoms): from 12 s (9 k-points) to 45 s (12 k-points) on 4 vCPUs (AMD EPYC), summing to 22 min.", "r²SCAN DFPT permittivity and Born charges with their ground state (7 atoms, 5×5×5 k-mesh, 9×9×9 k-mesh for the density and further k-points of its own for the field's response): 2.9 min on 4 vCPUs (Intel Xeon 6975P-C).", "phono3py and FourPhonon, phonon Boltzmann transport with three-phonon scattering and randomly sampled four-phonon processes, after a fit of force constants to given forces (7 atoms, 1,690 three-phonon q-points): 5.7 min on 16 vCPUs (AMD EPYC).", "Together these used 12 vCPU-hours."]}}